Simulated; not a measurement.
{"step": "CH3C(C)CH2* → CH3C(C)CH* + H*", "face": "CoAl(110)", "about": "Part of a network of reactions for the thermal atomic layer deposition of CoAl on itself. The slab was cut from the crystal at rev-vdW-DF2's lattice (a = 2.839 Å), and is 6.2 Å thick, with its lowest 50% of atoms held and Al and Co outermost. It's the face that NiAl and RhAl have lowest in rev-vdW-DF2, and its surface energy is 5% above that of CoAl's own lowest, (210), at the middle of the film's range of chemical potentials. In rev-vdW-DF2's tests of this slab with Cl, CO and an adatom, a finer k-mesh than the energies' moved an energy of adsorption by up to 0.02 eV (0.8%), a wider cell (where the site was the same) by 0.006 eV (0.3%), and more held layers by 0.04 eV (1.9%), where the percentages are of those energies' mean size. The clean slab has no moment in rev-vdW-DF2, but r²SCAN+rVV10 has a magnetic state that is 41 meV an atom lower, which isn't used.", "method": "Plane-wave PAW DFT in our DFT code. rev-vdW-DF2 made the structures and vibrations, from starts that learned potentials proposed, and r²SCAN+rVV10, optB88-vdW and RPBE are single points on those structures. optB88-vdW is close kin to rev-vdW-DF2, so their agreement shows little, and RPBE has no dispersion, so it binds large fragments too weakly. A star marks what is adsorbed. Each fragment is alone in its cell on a clean face, where a film that grows is crowded and rough. Energies are electronic, with no zero-point energy unless they say so. The slab is Al32Co32, with its lowest 32 atoms held, in a cell of 0.91 nm² by 22.5 Å, with a dipole correction. Its k-mesh is 2×2 shifted for structures and 3×3 shifted for energies, which are extrapolated from a Gaussian smearing of 0.2 eV. Each energy had a search for lower electronic states. rev-vdW-DF2's also tested for a magnet, and the other methods have spin only where it found one. Wavenumbers are with the slab held still, so by the reduced mass the stretch of a bond to one of its atoms is too low, by up to about half where that atom is much the lighter. Reactants and products are each at their lowest found, and apart, from runs that aren't among those timed here. Atoms count as bonded within 1.22 times the sum of their covalent radii plus 0.1 Å, and hollows of different stacking aren't told apart.", "search": "The learned potential PET-MAD began 18 scans and 40 guesses with the bonds half made, and refined the lowest, which it also tried at 24 other places. Another learned potential climbed from 32 copies of the lowest tops. DFT tried 2 of the lowest paths, and a lower one may exist. Moves between sites and conformers are taken to be faster than the step. One calculator jumped between all these structures, which is the likely cause of any warning on its trajectory's energy.", "known_errors": ["Against 15 barriers of small molecules on Ru, Rh, Ir and NiAl, derived from measurements (three are those of functionals that match molecular beams, one of them RPBE), the mean absolute error was 0.41 eV (46% of the mean size) in rev-vdW-DF2, 0.50 (55%) in r²SCAN+rVV10, 0.35 (39%) in optB88-vdW and 0.16 (18%) in RPBE. On average rev-vdW-DF2 put the 7 from the gas 0.56 eV (77%) too low, the 5 splittings on the surface 0.29 eV (31%) too low and the 3 recombinations 0.28 eV (22%) too high. In rev-vdW-DF2, 29 differences between them of over 0.2 eV (0.87 on average) were 58% off, and 86% had the right sign. So rev-vdW-DF2 missed our pass mark (0.2 eV and 25%, with differences under 50% off and 85% right in sign). RPBE met it. Trends between faces are barely tested. No measured case had a halogen, a precursor or a large ligand, or was on Mo or a silicide.", "A random 162 steps were searched again on PET-MAD alone, about three times as hard and from another seed. In rev-vdW-DF2 its top was over 0.1 eV lower (about 14% of a typical barrier) in 24, and that much higher in 11. Only 10 of the lower ones were converged saddles that lead to the products, and those were at most 0.5 eV lower.", "As a test of the program alone, VASP made r²SCAN+rVV10 single points on the same structures for 1099 steps of smaller fragments without spin. Its barriers differed from our DFT code's by a mean 0.004 eV (0.6% of their mean size), and by at most 0.03."], "outcome": "The top is a saddle that was converged on DFT's forces, with a negative curvature along its mode. DFT relaxations from its two sides gave the structures before and after it. Those could stop at 0.05 eV/Å, so either may be a shelf and no true minimum.", "top_above_the_reactants_eV": {"rev-vdW-DF2": 0.8, "r²SCAN+rVV10": 0.79, "optB88-vdW": 0.83, "RPBE": 0.94, "range": "0.15 eV, 18% of their mean size (0.04 eV without RPBE)"}, "reaction_energy_eV": {"rev-vdW-DF2": -0.04, "r²SCAN+rVV10": -0.06, "optB88-vdW": -0.03, "RPBE": 0.12, "range": "0.18 eV, of values near zero (0.03 eV without RPBE)", "signs": "differ, but only by RPBE's"}, "rates": {"about": "By transition-state theory, at kT/h over the highest in free energy of the top and the two sides, with no tunnelling, diffusion or count of equivalent paths. Where two fragments meet, a constant is per site, and is to be multiplied by both coverages. The adsorbate's atoms vibrate harmonically on a rigid slab, with imaginary modes and those under 50 cm⁻¹ raised to that, which understates the entropy of what is loosely bound.", "°C": [200, 300, 400], "forward": {"rev-vdW-DF2_zero_point_change_to_the_top_eV": -0.15, "rev-vdW-DF2_prefactor_over_the_top_at_300_°C_per_s": "4.9e+12", "log10_rate_constant_per_s": {"rev-vdW-DF2": [5.7, 7.0, 7.9], "r²SCAN+rVV10": [5.9, 7.1, 8.0], "optB88-vdW": [5.4, 6.7, 7.7], "RPBE": [4.2, 5.8, 6.8], "range": [1.7, 1.3, 1.2], "range_without_RPBE": [0.5, 0.4, 0.3]}}, "backward": {"rev-vdW-DF2_zero_point_change_to_the_top_eV": 0.01, "rev-vdW-DF2_prefactor_over_the_top_at_300_°C_per_s": "5.2e+12", "log10_rate_constant_per_s": {"rev-vdW-DF2": [3.6, 5.2, 6.3], "r²SCAN+rVV10": [3.6, 5.2, 6.3], "optB88-vdW": [3.4, 5.1, 6.2], "RPBE": [3.8, 5.4, 6.5], "range": [0.4, 0.3, 0.3], "range_without_RPBE": [0.2, 0.1, 0.1]}}}, "in_rev-vdW-DF2": {"apart": {"CH3C(C)CH2*": "C to 2 Al and 2 Co; C to 1 Co; C to 1 Al and 1 Co", "CH3C(C)CH*": "C to 1 Al and 2 Co; C to 1 Co; C to 1 Al and 1 Co", "H*": "H to 2 Co"}, "along_the_path": {"before": {"eV_against_the_top_on_the_structures_mesh": -0.3, "parting_C3–H5_Å": 1.16, "bonded": "C to 2 Al and 2 Co; C to 1 Co; C to 1 Al and 2 Co; H to 1 Co"}, "top": {"eV_against_the_top_on_the_structures_mesh": 0.0, "parting_C3–H5_Å": 1.67, "bonded": "C to 2 Al and 2 Co; C to 1 Co; C to 1 Al and 2 Co; H to 1 Co"}, "after": {"eV_against_the_top_on_the_structures_mesh": -0.57, "parting_C3–H5_Å": 2.84, "bonded": "C to 2 Al and 2 Co; C to 1 Co; C to 1 Al and 2 Co; H to 1 Al and 2 Co"}}, "at_the_top": {"bonds_to_the_slab_Å": {"C1–Al(s)": [1.96, 1.99], "C1–Co(s)": [2.09, 2.12], "C2–Co(s)": [2.06], "C3–Co(s)": [2.0, 2.05], "C3–Al(s)": [2.44], "H5–Co(s)": [1.52]}, "own_bonds_Å": {"C1–C2": 1.45, "C2–C3": 1.46, "C3–H4": 1.1, "C2–C6": 1.51, "C6–H7": 1.1, "C6–H8": 1.1, "C6–H9": 1.1}, "bader_charge_e": -1.9, "bader_charges_e": {"C1": -1.37, "C2": -0.04, "C3": -0.47, "H4": 0.03, "H5": -0.1, "C6": 0.03, "H7": 0.01, "H8": 0.02, "H9": 0.01}, "work_function_eV": {"clean": 5.0, "with_it": 4.41}, "d_band_centre_of_the_bonded_atoms_when_clean_eV": -0.72, "largest_move_of_a_slab_atom_Å": 0.36, "wavenumbers_cm-1": "709i 109 136 162 256 325 344 372 436 537 597 645 837 892 967 1000 1116 1184 1271 1349 1420 1423 1839 2922 2930 2990 3014", "structure_Å": "C1 0.00 0.00 0.91; C2 -1.07 0.41 1.80; C3 -2.45 0.12 1.43; H4 -3.16 0.47 2.20; H5 -2.80 -1.52 1.37; C6 -0.79 1.20 3.05; H7 0.05 1.90 2.89; H8 -0.50 0.51 3.86; H9 -1.67 1.78 3.38; Al(s) -0.80 -1.40 -0.21; Al(s) 1.03 1.44 -0.01; Co(s) 1.58 -0.97 -0.07; Co(s) -1.50 1.09 -0.10; Al(s) -4.03 1.26 -0.03; Co(s) -3.15 -1.05 -0.03"}}, "run_times": ["a search for a fragment's poses with the learned potential PET-MAD (73 atoms): 628 s on 16 vCPUs (AMD EPYC).", "a search for a step's saddles with the learned potential PET-MAD (73 atoms): 1,294 s on 16 vCPUs (AMD EPYC).", "rev-vdW-DF2 search for a saddle and its ends in our DFT code, with the learned potential PET-MAD choosing the steps (73 atoms): 521 s on 16 vCPUs (AMD EPYC).", "rev-vdW-DF2 relaxation of a slab in our DFT code (64 atoms): 17 s on 16 vCPUs (AMD EPYC).", "rev-vdW-DF2 single point on a slab in our DFT code, with a search for lower electronic states, 3 runs (64 to 73 atoms): 11 to 500 s each on 16 vCPUs (AMD EPYC).", "r²SCAN+rVV10 single point on a slab in our DFT code, with a search for lower electronic states, 2 runs (64 to 73 atoms): 62 to 70 s each on 16 vCPUs (AMD EPYC).", "optB88-vdW single point on a slab in our DFT code, with a search for lower electronic states, 2 runs (64 to 73 atoms): 23 to 38 s each on 16 vCPUs (AMD EPYC).", "RPBE single point on a slab in our DFT code, with a search for lower electronic states, 2 runs (64 to 73 atoms): 15 to 27 s each on 16 vCPUs (AMD EPYC).", "searches for saddles and their ends with a learned potential, and not DFT (73 atoms): 16 s on one shared H100.", "rev-vdW-DF2 force constants of an adsorbate by finite differences in our DFT code, 2 runs (73 atoms): 318 to 400 s each on 16 vCPUs (AMD EPYC)."]}